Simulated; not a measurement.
{"series": "Core levels after adsorption of AlMeCl2 on hydroxylated SiO₂", "what_changes": "its form and face", "about": "These values are gathered from the members' own records, and the series may have further members that aren't given here. A pair of members is compared in the methods that have both. The methods disagree on it if two put it in opposite orders, each by more than any stated margin, and it's otherwise too close to tell if one is within that margin. Signs are counted likewise. A percentage is null where the mean size is within the margin. Agreement between methods doesn't show that they're right.", "quantities": [{"quantity": "Al 2p3/2 binding energy from the clean face's vacuum level, in eV", "methods_and_checks": ["Plane-wave PAW DFT in VASP 6.6.1, as the difference of total energies with and without a core hole, corrected on a surface for the hole's periodic images. Each functional takes the same structure, which r²SCAN+rVV10 in our DFT code relaxed, mostly from a learned potential's proposal. Each element's binding energies are tied to one measured line, so the functionals' agreement on their size shows little, and it's their changes between members that test them. The runs have a frozen core, and on our test molecules r²SCAN's 2p shifts of Al, Si, P and S were on average 6 to 7% larger than all-electron PySCF's, by up to 0.6 eV, and some metals' were off by as large a share or more. A small shift whose initial- and final-state parts nearly cancel can be off by a larger one. A member with unlike atoms of an element gives the sort that its note names. Unless the quantity names an element, that atom can be of another element from one member to the next, as the one that binds comes first. Outside metals each face has its own zero, its vacuum level, so a change of binding energy between faces includes that of their potentials, and spectra wouldn't show it as it stands. Members can differ in their site and coverage, and their own records have the known errors."], "members": [{"member": "α-cristobalite SiO₂(101) with 4.9 single silanols per nm²", "note": "2p3/2 of Al in AlMeCl2, bonded to C and 2 Cl, and to O of the surface; its sort is unchecked against measurements", "r²SCAN": 80.23, "HSE06": 80.19, "PBEsol": 80.03}, {"member": "amorphous SiO₂ with 4.1 OH per nm²", "note": "2p3/2 of Al in AlMeCl2, bonded to C and 2 Cl, and to O of the surface; its sort is unchecked against measurements", "r²SCAN": 80.19, "HSE06": 80.16, "PBEsol": 80.01}], "agreement": {"margin": 0.1, "all methods": {"on_each_member's_sign": {"agree": 2, "disagree": 0}, "on_each_pair's_order": {"agree": 0, "disagree": 0, "too_close_to_tell": 1}}, "HSE06 against r²SCAN": {"on_each_member's_sign": {"agree": 2, "disagree": 0}, "on_each_pair's_order": {"agree": 0, "disagree": 0, "too_close_to_tell": 1}, "mean_difference": -0.035, "mean_absolute_difference_as_percent_of_the_mean_size": 0.0, "mean_absolute_difference_in_changes_between_members_as_percent_of_their_mean_size": null}, "PBEsol against r²SCAN": {"on_each_member's_sign": {"agree": 2, "disagree": 0}, "on_each_pair's_order": {"agree": 0, "disagree": 0, "too_close_to_tell": 1}, "mean_difference": -0.19, "mean_absolute_difference_as_percent_of_the_mean_size": 0.2, "mean_absolute_difference_in_changes_between_members_as_percent_of_their_mean_size": null}}}, {"quantity": "shift from free AlMeCl2's Al bonded to C and 2 Cl, in eV", "methods_and_checks": ["Plane-wave PAW DFT in VASP 6.6.1, as the difference of total energies with and without a core hole, corrected on a surface for the hole's periodic images. Each functional takes the same structure, which r²SCAN+rVV10 in our DFT code relaxed, mostly from a learned potential's proposal. Each element's binding energies are tied to one measured line, so the functionals' agreement on their size shows little, and it's their changes between members that test them. The runs have a frozen core, and on our test molecules r²SCAN's 2p shifts of Al, Si, P and S were on average 6 to 7% larger than all-electron PySCF's, by up to 0.6 eV, and some metals' were off by as large a share or more. A small shift whose initial- and final-state parts nearly cancel can be off by a larger one. A member with unlike atoms of an element gives the sort that its note names. Unless the quantity names an element, that atom can be of another element from one member to the next, as the one that binds comes first. Outside metals each face has its own zero, its vacuum level, so a change of binding energy between faces includes that of their potentials, and spectra wouldn't show it as it stands. Members can differ in their site and coverage, and their own records have the known errors."], "members": [{"member": "α-cristobalite SiO₂(101) with 4.9 single silanols per nm²", "note": "2p3/2 of Al in AlMeCl2, bonded to C and 2 Cl, and to O of the surface; counted from free AlMeCl2's Al bonded to C and 2 Cl; its sort is unchecked against measurements", "r²SCAN": -1.32, "HSE06": -1.35, "PBEsol": -1.35}, {"member": "amorphous SiO₂ with 4.1 OH per nm²", "note": "2p3/2 of Al in AlMeCl2, bonded to C and 2 Cl, and to O of the surface; counted from free AlMeCl2's Al bonded to C and 2 Cl; its sort is unchecked against measurements", "r²SCAN": -1.35, "HSE06": -1.38, "PBEsol": -1.38}], "agreement": {"margin": 0.1, "all methods": {"on_each_member's_sign": {"agree": 2, "disagree": 0}, "on_each_pair's_order": {"agree": 0, "disagree": 0, "too_close_to_tell": 1}}, "HSE06 against r²SCAN": {"on_each_member's_sign": {"agree": 2, "disagree": 0}, "on_each_pair's_order": {"agree": 0, "disagree": 0, "too_close_to_tell": 1}, "mean_difference": -0.03, "mean_absolute_difference_as_percent_of_the_mean_size": 2.2, "mean_absolute_difference_in_changes_between_members_as_percent_of_their_mean_size": null}, "PBEsol against r²SCAN": {"on_each_member's_sign": {"agree": 2, "disagree": 0}, "on_each_pair's_order": {"agree": 0, "disagree": 0, "too_close_to_tell": 1}, "mean_difference": -0.03, "mean_absolute_difference_as_percent_of_the_mean_size": 2.2, "mean_absolute_difference_in_changes_between_members_as_percent_of_their_mean_size": null}}}, {"quantity": "Cl 2p3/2 binding energy from the clean face's vacuum level, in eV", "methods_and_checks": ["Plane-wave PAW DFT in VASP 6.6.1, as the difference of total energies with and without a core hole, corrected on a surface for the hole's periodic images. Each functional takes the same structure, which r²SCAN+rVV10 in our DFT code relaxed, mostly from a learned potential's proposal. Each element's binding energies are tied to one measured line, so the functionals' agreement on their size shows little, and it's their changes between members that test them. The runs have a frozen core, and on our test molecules r²SCAN's 2p shifts of Al, Si, P and S were on average 6 to 7% larger than all-electron PySCF's, by up to 0.6 eV, and some metals' were off by as large a share or more. A small shift whose initial- and final-state parts nearly cancel can be off by a larger one. A member with unlike atoms of an element gives the sort that its note names. Unless the quantity names an element, that atom can be of another element from one member to the next, as the one that binds comes first. Outside metals each face has its own zero, its vacuum level, so a change of binding energy between faces includes that of their potentials, and spectra wouldn't show it as it stands. Members can differ in their site and coverage, and their own records have the known errors."], "members": [{"member": "α-cristobalite SiO₂(101) with 4.9 single silanols per nm²", "note": "2p3/2 of Cl in AlMeCl2, bonded to Al; its sort is unchecked against measurements", "r²SCAN": 204.81, "HSE06": 204.78, "PBEsol": 204.8}, {"member": "amorphous SiO₂ with 4.1 OH per nm²", "note": "2p3/2 of Cl in AlMeCl2, bonded to Al; its sort is unchecked against measurements", "r²SCAN": 204.83, "HSE06": 204.82, "PBEsol": 204.86}], "agreement": {"margin": 0.1, "all methods": {"on_each_member's_sign": {"agree": 2, "disagree": 0}, "on_each_pair's_order": {"agree": 0, "disagree": 0, "too_close_to_tell": 1}}, "HSE06 against r²SCAN": {"on_each_member's_sign": {"agree": 2, "disagree": 0}, "on_each_pair's_order": {"agree": 0, "disagree": 0, "too_close_to_tell": 1}, "mean_difference": -0.02, "mean_absolute_difference_as_percent_of_the_mean_size": 0.0, "mean_absolute_difference_in_changes_between_members_as_percent_of_their_mean_size": null}, "PBEsol against r²SCAN": {"on_each_member's_sign": {"agree": 2, "disagree": 0}, "on_each_pair's_order": {"agree": 0, "disagree": 0, "too_close_to_tell": 1}, "mean_difference": 0.01, "mean_absolute_difference_as_percent_of_the_mean_size": 0.0, "mean_absolute_difference_in_changes_between_members_as_percent_of_their_mean_size": null}}}, {"quantity": "shift from free AlMeCl2's Cl bonded to Al, in eV", "methods_and_checks": ["Plane-wave PAW DFT in VASP 6.6.1, as the difference of total energies with and without a core hole, corrected on a surface for the hole's periodic images. Each functional takes the same structure, which r²SCAN+rVV10 in our DFT code relaxed, mostly from a learned potential's proposal. Each element's binding energies are tied to one measured line, so the functionals' agreement on their size shows little, and it's their changes between members that test them. The runs have a frozen core, and on our test molecules r²SCAN's 2p shifts of Al, Si, P and S were on average 6 to 7% larger than all-electron PySCF's, by up to 0.6 eV, and some metals' were off by as large a share or more. A small shift whose initial- and final-state parts nearly cancel can be off by a larger one. A member with unlike atoms of an element gives the sort that its note names. Unless the quantity names an element, that atom can be of another element from one member to the next, as the one that binds comes first. Outside metals each face has its own zero, its vacuum level, so a change of binding energy between faces includes that of their potentials, and spectra wouldn't show it as it stands. Members can differ in their site and coverage, and their own records have the known errors."], "members": [{"member": "α-cristobalite SiO₂(101) with 4.9 single silanols per nm²", "note": "2p3/2 of Cl in AlMeCl2, bonded to Al; counted from free AlMeCl2's Cl bonded to Al; its sort is unchecked against measurements", "r²SCAN": -1.09, "HSE06": -1.1, "PBEsol": -1.11}, {"member": "amorphous SiO₂ with 4.1 OH per nm²", "note": "2p3/2 of Cl in AlMeCl2, bonded to Al; counted from free AlMeCl2's Cl bonded to Al; its sort is unchecked against measurements", "r²SCAN": -1.06, "HSE06": -1.06, "PBEsol": -1.05}], "agreement": {"margin": 0.1, "all methods": {"on_each_member's_sign": {"agree": 2, "disagree": 0}, "on_each_pair's_order": {"agree": 0, "disagree": 0, "too_close_to_tell": 1}}, "HSE06 against r²SCAN": {"on_each_member's_sign": {"agree": 2, "disagree": 0}, "on_each_pair's_order": {"agree": 0, "disagree": 0, "too_close_to_tell": 1}, "mean_difference": -0.005, "mean_absolute_difference_as_percent_of_the_mean_size": 0.5, "mean_absolute_difference_in_changes_between_members_as_percent_of_their_mean_size": null}, "PBEsol against r²SCAN": {"on_each_member's_sign": {"agree": 2, "disagree": 0}, "on_each_pair's_order": {"agree": 0, "disagree": 0, "too_close_to_tell": 1}, "mean_difference": -0.005, "mean_absolute_difference_as_percent_of_the_mean_size": 1.4, "mean_absolute_difference_in_changes_between_members_as_percent_of_their_mean_size": null}}}, {"quantity": "C 1s binding energy from the clean face's vacuum level, in eV", "methods_and_checks": ["Plane-wave PAW DFT in VASP 6.6.1, as the difference of total energies with and without a core hole, corrected on a surface for the hole's periodic images. Each functional takes the same structure, which r²SCAN+rVV10 in our DFT code relaxed, mostly from a learned potential's proposal. Each element's binding energies are tied to one measured line, so the functionals' agreement on their size shows little, and it's their changes between members that test them. The runs have a frozen core, and on our test molecules r²SCAN's 2p shifts of Al, Si, P and S were on average 6 to 7% larger than all-electron PySCF's, by up to 0.6 eV, and some metals' were off by as large a share or more. A small shift whose initial- and final-state parts nearly cancel can be off by a larger one. A member with unlike atoms of an element gives the sort that its note names. Unless the quantity names an element, that atom can be of another element from one member to the next, as the one that binds comes first. Outside metals each face has its own zero, its vacuum level, so a change of binding energy between faces includes that of their potentials, and spectra wouldn't show it as it stands. Members can differ in their site and coverage, and their own records have the known errors."], "members": [{"member": "α-cristobalite SiO₂(101) with 4.9 single silanols per nm²", "note": "1s of C in AlMeCl2, bonded to 3 H and Al; its sort is unchecked against measurements", "r²SCAN": 289.0, "HSE06": 289.05, "PBEsol": 289.1}, {"member": "amorphous SiO₂ with 4.1 OH per nm²", "note": "1s of C in AlMeCl2, bonded to 3 H and Al; its sort is unchecked against measurements", "r²SCAN": 289.05, "HSE06": 289.09, "PBEsol": 289.13}], "agreement": {"margin": 0.1, "all methods": {"on_each_member's_sign": {"agree": 2, "disagree": 0}, "on_each_pair's_order": {"agree": 0, "disagree": 0, "too_close_to_tell": 1}}, "HSE06 against r²SCAN": {"on_each_member's_sign": {"agree": 2, "disagree": 0}, "on_each_pair's_order": {"agree": 0, "disagree": 0, "too_close_to_tell": 1}, "mean_difference": 0.045, "mean_absolute_difference_as_percent_of_the_mean_size": 0.0, "mean_absolute_difference_in_changes_between_members_as_percent_of_their_mean_size": null}, "PBEsol against r²SCAN": {"on_each_member's_sign": {"agree": 2, "disagree": 0}, "on_each_pair's_order": {"agree": 0, "disagree": 0, "too_close_to_tell": 1}, "mean_difference": 0.09, "mean_absolute_difference_as_percent_of_the_mean_size": 0.0, "mean_absolute_difference_in_changes_between_members_as_percent_of_their_mean_size": null}}}, {"quantity": "shift from free AlMeCl2's C bonded to 3 H and Al, in eV", "methods_and_checks": ["Plane-wave PAW DFT in VASP 6.6.1, as the difference of total energies with and without a core hole, corrected on a surface for the hole's periodic images. Each functional takes the same structure, which r²SCAN+rVV10 in our DFT code relaxed, mostly from a learned potential's proposal. Each element's binding energies are tied to one measured line, so the functionals' agreement on their size shows little, and it's their changes between members that test them. The runs have a frozen core, and on our test molecules r²SCAN's 2p shifts of Al, Si, P and S were on average 6 to 7% larger than all-electron PySCF's, by up to 0.6 eV, and some metals' were off by as large a share or more. A small shift whose initial- and final-state parts nearly cancel can be off by a larger one. A member with unlike atoms of an element gives the sort that its note names. Unless the quantity names an element, that atom can be of another element from one member to the next, as the one that binds comes first. Outside metals each face has its own zero, its vacuum level, so a change of binding energy between faces includes that of their potentials, and spectra wouldn't show it as it stands. Members can differ in their site and coverage, and their own records have the known errors."], "members": [{"member": "α-cristobalite SiO₂(101) with 4.9 single silanols per nm²", "note": "1s of C in AlMeCl2, bonded to 3 H and Al; counted from free AlMeCl2's C bonded to 3 H and Al; its sort is unchecked against measurements", "r²SCAN": -1.37, "HSE06": -1.37, "PBEsol": -1.37}, {"member": "amorphous SiO₂ with 4.1 OH per nm²", "note": "1s of C in AlMeCl2, bonded to 3 H and Al; counted from free AlMeCl2's C bonded to 3 H and Al; its sort is unchecked against measurements", "r²SCAN": -1.32, "HSE06": -1.33, "PBEsol": -1.34}], "agreement": {"margin": 0.1, "all methods": {"on_each_member's_sign": {"agree": 2, "disagree": 0}, "on_each_pair's_order": {"agree": 0, "disagree": 0, "too_close_to_tell": 1}}, "HSE06 against r²SCAN": {"on_each_member's_sign": {"agree": 2, "disagree": 0}, "on_each_pair's_order": {"agree": 0, "disagree": 0, "too_close_to_tell": 1}, "mean_difference": -0.005, "mean_absolute_difference_as_percent_of_the_mean_size": 0.4, "mean_absolute_difference_in_changes_between_members_as_percent_of_their_mean_size": null}, "PBEsol against r²SCAN": {"on_each_member's_sign": {"agree": 2, "disagree": 0}, "on_each_pair's_order": {"agree": 0, "disagree": 0, "too_close_to_tell": 1}, "mean_difference": -0.01, "mean_absolute_difference_as_percent_of_the_mean_size": 0.7, "mean_absolute_difference_in_changes_between_members_as_percent_of_their_mean_size": null}}}, {"quantity": "shift from the substrate's own line, of a surface atom that the species has changed, in eV", "methods_and_checks": ["Plane-wave PAW DFT in VASP 6.6.1, as the difference of total energies with and without a core hole, corrected on a surface for the hole's periodic images. Each functional takes the same structure, which r²SCAN+rVV10 in our DFT code relaxed, mostly from a learned potential's proposal. Each element's binding energies are tied to one measured line, so the functionals' agreement on their size shows little, and it's their changes between members that test them. The runs have a frozen core, and on our test molecules r²SCAN's 2p shifts of Al, Si, P and S were on average 6 to 7% larger than all-electron PySCF's, by up to 0.6 eV, and some metals' were off by as large a share or more. A small shift whose initial- and final-state parts nearly cancel can be off by a larger one. A member with unlike atoms of an element gives the sort that its note names. Unless the quantity names an element, that atom can be of another element from one member to the next, as the one that binds comes first. Outside metals each face has its own zero, its vacuum level, so a change of binding energy between faces includes that of their potentials, and spectra wouldn't show it as it stands. Members can differ in their site and coverage, and their own records have the known errors."], "members": [{"member": "α-cristobalite SiO₂(101) with 4.9 single silanols per nm²", "note": "1s of surface O bonded to H and Si, and to Al of the species; its sort is unchecked against measurements", "r²SCAN": 1.89, "HSE06": 1.9, "PBEsol": 1.79}, {"member": "amorphous SiO₂ with 4.1 OH per nm²", "note": "1s of surface O bonded to H and Si, and to Al of the species; its sort is unchecked against measurements", "r²SCAN": 1.06, "HSE06": 1.08, "PBEsol": 1.03}], "agreement": {"margin": 0.1, "all methods": {"on_each_member's_sign": {"agree": 2, "disagree": 0}, "on_each_pair's_order": {"agree": 1, "disagree": 0}}, "HSE06 against r²SCAN": {"on_each_member's_sign": {"agree": 2, "disagree": 0}, "on_each_pair's_order": {"agree": 1, "disagree": 0}, "mean_difference": 0.015, "mean_absolute_difference_as_percent_of_the_mean_size": 1.0, "mean_absolute_difference_in_changes_between_members_as_percent_of_their_mean_size": 1.2}, "PBEsol against r²SCAN": {"on_each_member's_sign": {"agree": 2, "disagree": 0}, "on_each_pair's_order": {"agree": 1, "disagree": 0}, "mean_difference": -0.065, "mean_absolute_difference_as_percent_of_the_mean_size": 4.4, "mean_absolute_difference_in_changes_between_members_as_percent_of_their_mean_size": 8.4}}}]}